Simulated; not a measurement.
{"formula": "BaMgIrIn2", "space_group": "P4/mmm", "property": "orbital make-up of the electronic states", "method": {"name": "r²SCAN, with Löwdin's projections of the states", "program": "our DFT code", "known_error": "In our tests on 61 crystals, our DFT code and VASP agreed within 0.05 eV on a centre and 1 point on a share nine times in ten, but another choice of orbitals often changes a share by 10 to 60% of itself, and typically moves a centre by 0.1 eV, or by 0.3 for an early metal's d and 0.7 for a metal's p."}, "notes": ["Our DFT code projects the states on free atoms' orbitals, made orthogonal by Löwdin's method, and our own script averages over energy, so counts and shares are approximate.", "A shell's centre is the mean energy of the middle 80% of its filled states, over all its element's atoms, and its marks are the means around their 10% and 90% points. Its count includes its share of the bonds, so a formally empty shell has one too.", "Energies are from the Fermi level, and states are counted down to −12 eV, or −17 for Ba 5p, In 5s and In 5p. A shell may have gaps between its marks, so its centre is a mean and needn't be a level. Weight in a distant band can pull a mark far out, and the centre too.", "Densities of states are of both spins, and are converged to about 5%, except beside narrow peaks and in dips. Those at the Fermi level are averaged over about 0.1 eV, so beside a steep edge they take in its tail.", "The rest of the states lies in shells that aren't named, such as most elements' outer s, or in no orbital, as between the atoms. Most metals' empty p shells aren't projected on, so their neighbours' counts and shares take in part of that weight.", "The empty d shell of Ba is projected on for the shares, and not for the counts.", "The d shell of Ba is wide enough to take in part of the neighbours' states, so its weight at the Fermi level can be too high.", "These states are calculated without spin–orbit coupling, which would split Ba 5p, In 5p and Ir 5d."], "caution": "The crystal's structure or ground state is in some doubt; see the notes after the results.", "structure": {"cell": {"a": 5.188, "c": 5.111}, "sites": [["Ba", "1a", 0, 0, 0], ["Mg", "1c", 0.5, 0.5, 0], ["Ir", "1d", 0.5, 0.5, 0.5], ["In", "2e", 0, 0.5, 0.5]], "relaxed_in": "r²SCAN", "starting_structure": "a calculated one from the Alexandria database"}, "values": {"filled_shells": {"Ba 5p": {"electrons_per_atom": 5.9, "centre_eV": -14.38, "lower_mark_eV": -14.6, "upper_mark_eV": -14.3}, "Ir 5d": {"electrons_per_atom": 8.3, "centre_eV": -2.93, "lower_mark_eV": -4.0, "upper_mark_eV": -1.9}, "In 5s": {"electrons_per_atom": 1.4, "centre_eV": -5.79, "lower_mark_eV": -7.6, "upper_mark_eV": -3.3}, "In 5p": {"electrons_per_atom": 2.5, "centre_eV": -2.55, "lower_mark_eV": -6.2, "upper_mark_eV": -0.5}}, "states_at_the_fermi_level_per_eV_per_atom": 0.45, "mean_states_per_eV_per_atom_in_ranges_from_the_fermi_level": {"−1.5 to 0 eV": 0.37, "−0.3 to 0 eV": 0.44, "0 to 0.3 eV": 0.48, "0 to 1.5 eV": 0.47}, "shares_at_the_fermi_level_percent": {"Ba 5d": 42, "In 5p": 28, "Ir 5d": 21, "In 5s": 1, "the rest": 7}, "states_at_the_fermi_level_per_eV_per_atom_of_its_element": {"Ba 5d": 0.94, "Ir 5d": 0.48, "In 5s": 0.015, "In 5p": 0.31}}, "ground_state": {"method": "r²SCAN", "program": "our DFT code", "energy_above_hull_meV_per_atom": 93, "magnetic_order": "ferromagnetic"}, "notes_on_the_results": {"notes": ["Within 1.5 eV of the Fermi level the density of states, per eV and atom and averaged over about 0.1 eV, is highest (0.56) at the upper end of that range. Within 1.5 eV of the Fermi level it is lowest (0.26) at −0.75 eV.", "The remaining notes are on the crystal's structure and ground state.", "DFT often gives a metal weak moments that the real one lacks, so this one's may not be real."]}, "run_times": {"this_property": ["Our DFT code, r²SCAN single point with density of states, 2 runs (5 atoms, 7×7×7 k-mesh, 13×13×13 k-mesh for the density of states, spin-polarised): 28 to 29 s each on 16 vCPUs (Intel Xeon).", "Of these, the runs added for the analysis of the shells (methods run: r²SCAN) used 7.7 vCPU-minutes.", "Of these, the runs added for the analysis of the Fermi level (methods run: r²SCAN) used 7.5 vCPU-minutes.", "A calculation may also rest on runs that weren't added for it."]}}